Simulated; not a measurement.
{"formula": "Mo3Fe", "space_group": "Cmmm", "property": "magnetocrystalline anisotropy and orbital moments", "method": {"name": "r²SCAN with spin–orbit coupling, in the projected form, by second variation, summed by tetrahedra", "program": "dft", "known_error": "On 20 ferromagnetic metals in our tests, given their measured structures and orders, it had the measured easy direction for 16 and the anisotropy constant within a factor of two for 10, but another order can reverse its sign. r²SCAN has no unique form for spins that can tilt. On 60 random magnets with small cells, in the DFT code but with smearing, older PAW data and coarser k-meshes, the spin–orbit part in its multicollinear form, which we trust less, differed from the projected form's by a median of 21%, and had the other sign for 6. In the projected form, second variation came within 10% of self-consistent runs for 56 of the 58 of those that had both."}, "notes": ["The anisotropy is for 0 K, and includes the dipolar energy. We haven't tested the orbital moments against measurements.", "An element's sites are numbered as they come in the structure.", "The remaining notes are on the crystal's structure and ground state.", "r²SCAN puts the magnetic metals Cr, Fe and Co too low in energy beside many of their compounds, so one that has been made can seem unstable, most of all where that element is among its competing phases.", "r²SCAN can give a metal moments that are too large, or that the real one lacks, and can choose the wrong order."], "values": {"anisotropy_constant_MJ_per_m3": 0.6, "anisotropy_energy_meV_per_magnetic_atom": 0.22, "easy_axis": "a", "hard_axis": "c", "direction_is_clear_of_the_k_point_error": true, "orbital_moments_μB": {"spins along a": {"Mo2": 0.001, "Fe": 0.072}, "spins along b": {"Mo2": 0.003, "Fe": 0.067}}}, "structure": {"cell": {"a": 3.147, "b": 4.322, "c": 8.681}, "sites": [["Mo", "2a", 0, 0, 0], ["Mo", "4l", 0, 0.5, 0.2594], ["Fe", "2d", 0, 0, 0.5]], "relaxed_in": "r²SCAN", "starting_structure": "a calculated one from the Alexandria database"}, "ground_state": {"method": "r²SCAN", "program": "dft", "energy_above_hull_meV_per_atom": 83, "magnetic_order": "antiferromagnetic"}, "notes_on_the_results": {"notes": ["In the calculated order, spins are parallel out to 8.64 Å, and opposed in all of the Fe–Fe pairs at 8.68 Å and in all at 9.08 Å. The real crystal's pattern can be another.", "Spin–orbit coupling is added to the collinear state by second variation. In r²SCAN the spin moments within atomic spheres are Mo2 ±0.06, Fe ±2.76 μB.", "The easiest direction is a. Spins along b cost 0.222 meV per magnetic atom more, and along c, the hardest, 0.294. The barrier between the first two is K = 0.60 MJ/m³, to within about 0.03 from the k-points and how they are summed.", "In meV per magnetic atom, the energy along b less that along a is made of +0.250 from spin–orbit coupling in second variation with smearing, −0.015 from removing the smearing and −0.012 from the dipolar fields between the atoms (without a sample's shape). Half the change in each element's spin–orbit energy is Mo +0.069, Fe +0.172. That splits what two elements cause together equally between them, and would add up to the first part if second order were exact.", "Orbital moments are means over a site's atoms, projected on orthogonalised (Löwdin) atomic orbitals, in second variation, and positive where parallel to the atom's spin.", "The dipolar part is summed over the spin density of the run without spin–orbit coupling. It leaves out each atom's field on itself, taking an atom to be all the points that lie nearest to it. With touching spheres as the atoms, it would be −0.013 meV per magnetic atom, in place of −0.012.", "In its projected form, r²SCAN sees the spin density only along the direction that is being tested, so a tilt of the spins away from that direction has no exchange field.", "The finest k-mesh has 3,136 points. The directions' energies are summed on it by tetrahedra, which have no smearing but converge more slowly with the k-mesh. The density, the spin and orbital moments and the elements' shares have a Gaussian smearing of 0.1 eV. The PAW data and the cutoff, of 561 eV, are the defaults of the DFT code."]}, "run_times": {"this_property": ["r²SCAN single point (8 atoms, 392 k-points, spin-polarised): 36 s on 4 vCPUs (Intel Xeon).", "NumPy and SciPy, dipolar sum over the spin density: 3 s on 4 vCPUs (Intel Xeon).", "r²SCAN single point with force-theorem magnetic anisotropy, continued from the converged state (8 atoms, 392 k-points, 3,136-point k-mesh for the non-self-consistent bands, spin-polarised): 5.7 min on 4 vCPUs (Intel Xeon).", "Together these used 26 vCPU-minutes."]}}